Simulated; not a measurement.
{"formula": "LiIn", "space_group": "Fd-3m", "property": "sound speeds, the Debye temperature, and rough estimates of the thermal conductivity", "method": {"name": "Christoffel's equation for sound, starting from the crystal as relaxed in r²SCAN+rVV10", "program": "dft", "run_in": "r²SCAN+rVV10", "by_quantity": ["Debye temperature, longitudinal speed of sound, transverse speed of sound: r²SCAN+rVV10, from the elastic constants"], "in_general": "The elastic constants, from strained cells in the ground state's own method, give the speeds and the Debye temperature. Cahill's model gives the conductivity of a glass, and Slack's formula a rough one for the crystal, with no scattering calculated and the anharmonicity guessed from Poisson's ratio. In our test on 51 measured crystals, with r²SCAN's elastic constants, Slack's was typically off by a factor of 2.6, either way. The ground state's own program gives the stresses. Our own scripts fit the elastic constants to them, and apply the published formulas."}, "structure": {"origin_choice": 2, "cell": {"a": 6.794}, "sites": [["Li", "8a", 0.125, 0.125, 0.125], ["In", "8b", 0.375, 0.375, 0.375]], "relaxed_in": "r²SCAN+rVV10", "starting_structure": "a measured one from the Crystallography Open Database"}, "values": {"longitudinal_sound_speed_of_a_polycrystal_in_km/s": 3.66, "shear_sound_speed_of_a_polycrystal_in_km/s": 2.01, "Debye_mean_of_the_sound_speeds_in_km/s": 2.13, "highest_sound_speed_in_any_direction_in_km/s": 4.26, "lowest_sound_speed_in_any_direction_in_km/s": 1.23, "acoustic_impedance_of_a_polycrystal_in_MRayl": 18.9, "Debye_temperature_from_the_elastic_constants_in_K": 235, "least_lattice_thermal_conductivity_at_300_K_by_Cahill's_model_in_W/(m_K)": 0.56, "lattice_thermal_conductivity_at_300_K_by_Slack's_formula_in_W/(m_K)": null}, "notes_on_the_results": {"notes": ["Sound, from the elastic constants by the DFT code's r²SCAN+rVV10: in a polycrystal 3.66 km/s lengthwise and 2.01 in shear, from a bulk modulus of 41.4 GPa, a shear modulus of 20.8 GPa and a density of 5.16 g/cm³. Its acoustic impedance is 18.9 MRayl.", "The three waves' speeds in km/s are 3.17, 2.76 and 2.76 along a. Over all directions they range from 1.23 to 4.26.", "Debye temperature: 235 K, from a mean speed of 2.13 km/s, which is over the single crystal's directions and weights the slowest waves most.", "Cahill's model gives 0.56 W/(m K) at 300 K for the conductivity that its lattice would have as a glass, which is roughly the least that it could have.", "In r²SCAN+rVV10 it is a metal, whose electrons carry and scatter heat, so Slack's estimate is left out."]}, "run_times": {"this_calculation": ["r²SCAN+rVV10 relaxation in a fixed cell for the elastic constants, 2 runs (4 atoms, 15×15×15 k-mesh, 3 steps): 12 to 44 s each on 16 vCPUs."]}}